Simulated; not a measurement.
{"formula": "Sr2MgBiSb", "space_group": "Cmc2_1", "property": "dielectric response", "method": {"name": "r²SCAN perturbation theory for the field, and r²SCAN+rVV10 finite displacements for the vibrations, at 0 K", "program": "dft", "known_error": "In our tests against measurements, in r²SCAN, electronic permittivities of main-group and closed-shell compounds were typically 4% too high (65 crystals), and static ones under 20 were 4% off (85, mostly measured at room temperature)."}, "notes": ["In our tests on crystals that have gaps under 1.5 eV and no Pb or Bi, the electronic permittivity was up to 40% off.", "The indices and the reflectance, at normal incidence, hold well below the gap and above the vibrations, and the polarisability is by Clausius and Mossotti's relation. A single permittivity is a mean over directions, and the single index and the reflectance follow from the mean electronic permittivity. The principal indices are listed lowest first, and the birefringence is their spread.", "Tensors have x along a and y in the plane of a and b, and a Born tensor is that of the atom at its site's listed position, with a row for each direction of the field. An element's sites are numbered in the structure's order.", "The listed frequencies are harmonic, at Γ and transverse, with each degenerate set given once. Stability away from Γ wasn't calculated.", "The static permittivity is for a cell that keeps its shape, so it leaves out any part from a piezoelectric strain.", "The remaining notes are on the crystal's structure and ground state.", "Without spin–orbit coupling, the gap in r²SCAN+rVV10 of a compound of Pb, Bi or Po can be far wider than the real one, as it is in PbTe and Bi₂Te₃.", "With spin–orbit coupling a gap in r²SCAN+rVV10 is usually too narrow, so it needn't be nearer the real one than the gap without."], "caution": "Some of these results are doubtful; see the notes after them.", "structure": {"cell": {"a": 4.802, "b": 17.878, "c": 8.069}, "sites": [["Sr", "4a", 0, 0.0297, 0], ["Sr", "4a", 0, 0.2056, 0.3367], ["Mg", "4a", 0, 0.4046, 0.1571], ["Bi", "4a", 0, 0.4336, 0.7879], ["Sb", "4a", 0, 0.1708, 0.7431]], "relaxed_in": "r²SCAN+rVV10", "starting_structure": "a calculated one from the Open Quantum Materials Database"}, "values": {"static_permittivity": 14.7, "electronic_permittivity": 8.99, "ionic_permittivity": 5.75, "refractive_index": 3.0, "principal_refractive_indices": [2.966, 3.0, 3.029], "birefringence": 0.063, "reflectance_below_the_gap": 0.25, "electronic_polarisability_Å3_per_formula_unit": 30.1, "static_permittivity_tensor": [[14.3, 0, 0], [0, 14.9, 0], [0, 0, 15.0]], "electronic_permittivity_tensor": [[9.17, 0, 0], [0, 8.8, 0], [0, 0, 9.0]], "born_charges_e": [{"site": "Sr1", "mean": 1.97, "tensor": [[2.26, 0, 0], [0, 1.36, -0.18], [0, -0.08, 2.3]]}, {"site": "Sr2", "mean": 2.4, "tensor": [[2.35, 0, 0], [0, 3.05, -0.42], [0, -0.46, 1.81]]}, {"site": "Mg", "mean": 1.67, "tensor": [[1.91, 0, 0], [0, 1.41, -0.1], [0, 0.21, 1.69]]}, {"site": "Bi", "mean": -2.89, "tensor": [[-3.11, 0, 0], [0, -2.56, 0.44], [0, 0.14, -3.0]]}, {"site": "Sb", "mean": -3.15, "tensor": [[-3.4, 0, 0], [0, -3.26, -0.25], [0, -0.05, -2.8]]}], "infrared_active_frequencies_cm-1": [49, 63, 67, 73, 79, 79, 91, 93, 94, 102, 114, 119, 123, 123, 125, 127, 136, 159, 191, 234, 239, 250], "permittivity_that_each_adds": [0.18, 0.08, 0.0, 0.08, 0.01, 0.1, 0.18, 0.61, 0.13, 0.05, 0.06, 0.48, 0.2, 1.28, 0.6, 0.76, 0.13, 0.38, 0.01, 0.13, 0.03, 0.3], "other_optical_frequencies_cm-1": [63, 80, 102, 107, 251], "highest_polar_longitudinal_frequency_cm-1": 264}, "ground_state": {"method": "r²SCAN+rVV10", "program": "dft", "energy_above_hull_meV_per_atom": 1, "magnetic_order": "none"}, "notes_on_the_results": {"notes": ["The least direct gap is only 1.30 eV in r²SCAN+rVV10, whose gaps are usually too narrow, and spin–orbit coupling is left out, so the electronic permittivity and the figures that follow from it may be far off.", "Of the 5.75 that the ions add to the mean permittivity, 1.28 comes from the vibration at 123 cm⁻¹ (kinetic energy 69% Sr, 18% Bi and 13% Sb), 0.76 from that at 127 cm⁻¹ (75% Sr and 19% Sb) and 0.61 from that at 93 cm⁻¹ (53% Sr and 45% Bi). The lowest vibration that adds 0.1 or more is at 49 cm⁻¹ (57% Bi, 24% Sr and 18% Sb), and adds 0.18. The polar vibrations' mean frequency, weighted by what each adds and taken over inverse squares, is 109 cm⁻¹.", "The lowest optical vibration's kinetic energy is 57% Bi, 24% Sr and 18% Sb, and the highest one's 89% Mg and 10% Sb."]}, "run_times": {"this_property": ["r²SCAN+rVV10 finite-difference Γ-point phonons with their ground state (10 atoms, 80 k-points): 92 s on 16 vCPUs (AMD EPYC).", "r²SCAN DFPT permittivity and Born charges with their ground state (10 atoms, 80 k-points, further k-points of its own for the field's response): 59 s on 16 vCPUs (AMD EPYC).", "Together these used 40 vCPU-minutes."]}}